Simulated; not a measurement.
{"formula": "NaHoGeO4", "space_group": "Pnma", "property": "electronic permittivity and Born charges", "method": {"name": "HSE06 perturbation theory, with the ions held, on the structure from r²SCAN", "program": "our DFT code", "known_error": "In our tests of HSE06 on 19 crystals without moments, the electronic permittivity was typically 2% from the measured one, and at worst 35% too low, but no tested crystal had 4f in the core."}, "notes": ["The indices and the reflectance, at normal incidence, hold well below the gap and above the vibrations, and the polarisability is by Clausius and Mossotti's relation. A single permittivity is a mean over directions, and the single index and the reflectance follow from the mean electronic permittivity. The principal indices are listed lowest first, and the birefringence is their spread.", "Tensors have x along a and y in the plane of a and b, and a Born tensor is that of the atom at its site's listed position, with a row for each direction of the field. An element's sites are numbered in the structure's order.", "The structure's stability wasn't tested in HSE06.", "The remaining notes are on the crystal's structure and ground state.", "Ho is calculated as trivalent, with its 4f electrons held in the core, so their moment and levels are left out. Its PAW file is pslibrary's, regenerated with an added f projector that was set by agreement with VASP.", "The gap in r²SCAN is usually too narrow, but the 4f levels that are left out, above all Pr's and Tb's, can really lie inside a wide gap, and make the real one narrower still."], "caution": "Some of these results are doubtful; see the notes after them.", "structure": {"cell": {"a": 11.363, "b": 6.406, "c": 5.252}, "sites": [["Na", "4a", 0, 0, 0], ["Ho", "4c", 0.2229, 0.25, 0.4959], ["Ge", "4c", 0.403, 0.25, 0.0552], ["O", "4c", 0.046, 0.25, 0.3247], ["O", "4c", 0.3897, 0.25, 0.7276], ["O", "8d", 0.1738, 0.5416, 0.7089]], "relaxed_in": "r²SCAN", "starting_structure": "a measured one from the Crystallography Open Database"}, "values": {"electronic_permittivity": 2.96, "refractive_index": 1.72, "principal_refractive_indices": [1.706, 1.712, 1.743], "birefringence": 0.037, "reflectance_below_the_gap": 0.07, "electronic_polarisability_Å3_per_formula_unit": 9.01, "electronic_permittivity_tensor": [[3.04, 0, 0], [0, 2.93, 0], [0, 0, 2.91]], "born_charges_e": [{"site": "Na", "mean": 1.07, "tensor": [[1.04, -0.16, 0], [-0.11, 0.99, 0.06], [0.01, 0.03, 1.19]]}, {"site": "Ho", "mean": 3.74, "tensor": [[4.0, 0, 0.11], [0, 3.88, 0], [0.1, 0, 3.34]]}, {"site": "Ge", "mean": 3.08, "tensor": [[3.28, 0, 0.15], [0, 2.97, 0], [-0.14, 0, 2.97]]}, {"site": "O1", "mean": -1.95, "tensor": [[-3.04, 0, -0.08], [0, -1.4, 0], [-0.15, 0, -1.41]]}, {"site": "O2", "mean": -1.88, "tensor": [[-1.88, 0, -0.5], [0, -1.34, 0], [-0.57, 0, -2.41]]}, {"site": "O3", "mean": -2.03, "tensor": [[-1.7, 0.27, -0.31], [0.34, -2.55, -0.35], [-0.37, -0.29, -1.84]]}]}, "ground_state": {"method": "r²SCAN", "program": "our DFT code", "energy_above_hull_meV_per_atom": 0, "magnetic_order_without_4f_moments": "none"}, "notes_on_the_results": {"notes": ["The field's k-mesh was a little too coarse. So HSE06's response is corrected by two thirds of the change that r²SCAN shows from that mesh to a converged one, since HSE06's electronic permittivity changed by about that share in our tests. Uncorrected, the mean electronic permittivity is 2.94."]}, "run_times": {"this_property": ["Our DFT code, HSE06 single point (28 atoms, 8 k-points): 35 s on 16 vCPUs (AMD EPYC).", "Our DFT code, HSE06 DFPT permittivity and Born charges with their ground state (28 atoms, 8 k-points): 7.4 min on 16 vCPUs (AMD EPYC).", "Our DFT code, r²SCAN DFPT permittivity and Born charges with their ground state, 2 runs (28 atoms): 40 s (8 k-points) and 3.6 min (24 k-points, 96-point k-mesh for the field's response in a reduced basis) on 16 vCPUs (AMD EPYC).", "Together these used 3.3 vCPU-hours."]}}